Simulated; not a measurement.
{"formula": "CaC2", "space_group": "C2/m", "property": "Raman spectrum", "method": {"name": "harmonic modes at Γ, from force constants, Born charges and Raman tensors by perturbation theory in r²SCAN, with Placzek's formula for a powder's areas at 532 nm and 300 K, off resonance", "program": "The DFT code, with our own scripts for the modes, their symmetries and their areas", "known_error": "In our tests on 40 insulators, half of 110 measured Raman lines were met within 1.4%, and nine in ten within 7%; the line of largest area was the one that is measured strongest in 8 of 10 crystals (whose spectra we took from memory), and no efficiency was set against a measured one."}, "notes": ["Strongest means of largest area. Widths aren't calculated, and a narrow line may stand taller.", "Only a few kinds of bond are examined in naming a mode's motion, so it may also stretch others.", "The remaining notes are on the crystal's structure and ground state.", "The gap in r²SCAN is typically 20 to 30% too narrow, by our tests."], "values": {"lines_allowed_by_symmetry": 9, "strongest_line_cm-1": 1921, "strongest_line_percent_of_area": 31, "strongest_line_efficiency_1e-9_per_cm_per_sr": 450, "total_efficiency_1e-9_per_cm_per_sr": 1500, "lines": [{"frequency_cm-1": 95, "symmetry": "Bg", "area_percent_of_strongest": 64, "kinetic_energy_and_motion": "Ca 65%, C 35%"}, {"frequency_cm-1": 171, "symmetry": "Ag", "area_percent_of_strongest": 3, "kinetic_energy_and_motion": "Ca 95%"}, {"frequency_cm-1": 204, "symmetry": "Ag", "area_percent_of_strongest": 1, "kinetic_energy_and_motion": "Ca 66%, C 34%"}, {"frequency_cm-1": 238, "symmetry": "Bg", "area_percent_of_strongest": 33, "kinetic_energy_and_motion": "C 70%, Ca 30%; turns C₂ groups"}, {"frequency_cm-1": 272, "symmetry": "Bg", "area_percent_of_strongest": 19, "kinetic_energy_and_motion": "C 95%; turns C₂ groups"}, {"frequency_cm-1": 315, "symmetry": "Ag", "area_percent_of_strongest": 43, "kinetic_energy_and_motion": "C 96%; turns C₂ groups"}, {"frequency_cm-1": 350, "symmetry": "Ag", "area_percent_of_strongest": 4, "kinetic_energy_and_motion": "C 66%, Ca 34%; turns C₂ groups"}, {"frequency_cm-1": 1921, "symmetry": "Ag", "area_percent_of_strongest": 100, "kinetic_energy_and_motion": "C 100%; stretches C–C"}, {"frequency_cm-1": 1931, "symmetry": "Ag", "area_percent_of_strongest": 61, "kinetic_energy_and_motion": "C 100%; stretches C–C"}], "optical_modes_by_where_symmetry_allows_them": {"Raman": "6Ag + 3Bg", "infrared": "2Au + 4Bu"}, "mean_electronic_permittivity": 3.67}, "structure": {"cell": {"a": 7.172, "b": 3.824, "c": 7.393, "beta": 107.03}, "sites": [["Ca", "4i", 0.2033, 0, 0.2465], ["C", "4i", 0.0792, 0, 0.5641], ["C", "4i", 0.4516, 0, 0.058]], "relaxed_in": "r²SCAN", "starting_structure": "a calculated one from the Materials Project"}, "ground_state": {"method": "r²SCAN", "program": "dft", "energy_above_hull_meV_per_atom": 90, "magnetic_order": "none"}, "notes_on_the_results": {"notes": ["In the vibration at 1921 cm⁻¹, with the largest move of an atom taken as 0.1 Å, the first-order changes of length include +0.02 to +0.20 Å for C–C (1.25 Å long) and −0.10 to +0.04 Å for Ca–C (2.56 to 2.91 Å long, and changing most at 2.56).", "For the three strongest lines, the sites with at least 15% of the kinetic energy are: C2 (99%) in the Ag line at 1921 cm⁻¹; Ca (65%) and C1 (28%) in the Bg line at 95 cm⁻¹; C1 (99%) in the Ag line at 1931 cm⁻¹. An element's sites are numbered in the structure's order.", "A separate calculation of its harmonic spectrum, by frozen waves, found no imaginary mode at its own wavevectors."]}, "run_times": {"this_property": ["r²SCAN DFPT Γ-point phonons, permittivity and Born charges with their ground state (6 atoms, 100 k-points, further k-points of its own for the field's response): 15 s on 16 vCPUs (Intel Xeon).", "r²SCAN DFPT Raman tensors and χ⁽²⁾ with their ground state (6 atoms, 48 k-points, 144-point k-mesh for the density and further k-points of its own for the field's response): 35 s on 16 vCPUs (Intel Xeon).", "Together these used 13 vCPU-minutes."]}}